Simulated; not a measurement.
{"formula": "SrWO4", "space_group": "I4_1/a", "property": "the electronic and static permittivities, Born charges and optical vibrations at Γ", "method": {"name": "the dielectric response, starting from the crystal as relaxed in HSE06+D3", "program": "our DFT code", "run_in": "HSE06+D3", "as_run": ["Our DFT code calculated the response to a field and the vibrations at Γ by perturbation theory in HSE06+D3, for the relaxed crystal. The force constants come from a coarser k-mesh than usual, and are corrected by the change that r²SCAN shows between the two."], "by_quantity": ["birefringence: HSE06+D3, of the electrons alone, at long wavelengths; in size", "refractive index: HSE06+D3, of the electrons alone, at long wavelengths"], "in_general": "Perturbation theory gives the electronic permittivity and, except in most magnets, the Born charges. Where it can't take the ground state's functional, another stands in. Harmonic vibrations give the ions' part. Against measurements, r²SCAN's electronic permittivity was typically 5% off (HSE06's 2%), at worst 31% high or 66% low, and the top frequency 3%. Across 120 crystals, r²SCAN's static permittivity was typically 4% off below 20, and 21% above. Our DFT code gives the electrons' response and force constants. A repeat uses VASP. Our own scripts take slopes where runs give only forces or Berry phases, impose symmetry and sum rules, find the modes, and apply Gonze and Lee's formulas."}, "notes": ["Our DFT code calculated the response to a field and the vibrations at Γ by perturbation theory in HSE06+D3, for the relaxed crystal. The force constants come from a coarser k-mesh than usual, and are corrected by the change that r²SCAN shows between the two."], "values": {"electronic_permittivity": 3.26, "static_permittivity": 8.7, "refractive_index": 1.806, "birefringence": 0.008, "lowest_optical_vibration_at_Γ_in_cm⁻¹": 75, "highest_vibration_at_Γ_without_the_longitudinal_shift_in_cm⁻¹": 964, "highest_vibration_at_Γ_with_the_longitudinal_shift_in_cm⁻¹": 964}, "structure": {"origin_choice": 2, "cell": {"a": 5.391, "c": 11.802}, "sites": [["Sr", "4a", 0, 0.25, 0.125], ["W", "4b", 0, 0.25, 0.625], ["O", "16f", 0.1426, 0.0153, 0.708]], "relaxed_in": "HSE06+D3", "starting_structure": "a calculated one from the Materials Project"}, "notes_on_the_results": {"notes": ["Electronic permittivity ε∞, with the ions held: 3.25 in the plane of a and b and 3.28 along c, with a mean of 3.26. Well below the gap and above the vibrations, the mean gives a refractive index of 1.806, and the birefringence is 0.008, with the higher index for a field along c.", "Born charges in e, as means over directions: Sr +2.82, W +4.46, O −1.82 (principal values −3.23, −1.18 and −1.05).", "Static permittivity, with the ions free and the cell held: 9.20 in the plane of a and b and 7.63 along c, with a mean of 8.68. Of the 5.42 that the ions add to the mean, 1.99 comes from the vibration at 136 cm⁻¹ (kinetic energy 80% O and 19% Sr), 0.90 from that at 156 cm⁻¹ (54% Sr, 23% W and 23% O) and 0.64 from that at 253 cm⁻¹ (90% O). The polar vibrations' mean frequency, weighted by what each adds and taken over inverse squares, is 172 cm⁻¹.", "Optical vibrations at Γ, without the longitudinal shift, run from 75 to 964 cm⁻¹, and number 33. The lowest one's kinetic energy is 79% W and 14% O, and the highest one's 100% O. With the field that a long polar wave brings, the polar vibrations reach 931 cm⁻¹ at most, so the highest frequency is still the 964 of one that isn't polar."]}, "run_times": {"this_calculation": ["Our DFT code, HSE06+D3 DFPT Γ-point phonons with their ground state (12 atoms, 32 k-points): 3.3 min on 16 vCPUs (Intel Xeon).", "Our DFT code, r²SCAN DFPT Γ-point phonons with their ground state, 2 runs (12 atoms): 26 s (75 k-points) and 35 s (32 k-points) on 16 vCPUs (Intel Xeon).", "Our DFT code, HSE06 single point (12 atoms, 16 k-points): 6 s on 16 vCPUs (AMD EPYC).", "Our DFT code, HSE06 DFPT permittivity and Born charges with their ground state (12 atoms, 16 k-points): 60 s on 16 vCPUs (AMD EPYC).", "Together these used 87 vCPU-minutes."]}}